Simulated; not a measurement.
{"formula": "Ca2NiRuO6", "space_group": "C2/m", "property": "surface energy and band edges", "of": {"face": "(0 0 1)", "terminations": ["Ni, with O at 0.74 Å beneath it as cut", "O, with Ca at 0.42 Å beneath it as cut"]}, "method": {"name": "r²SCAN on a slab, with HSE06 for the band edges that are marked so", "program": "dft", "known_error": "Magnets with a gap are untested, and on ten faces of other crystals ionisation energies were on average 0.8 eV too low in r²SCAN and 0.4 eV off in HSE06, and up to 1.7 and 1.1 too low."}, "notes": ["The slab was started in the crystal's magnetic order, and no other was tried at the face.", "The band edges given are the crystal's own.", "The surface stress is rough: in our test on one face of a metal, it went from 0.8 to 1.9 N/m with the mesh and the thickness.", "The moments are sizes, for each element's outermost atoms, however deep those lie. Each is within a sphere whose radius is about 0.4 of its atom's shortest bond, so a change in that bond at the face changes the value by that alone.", "The cut breaks 12.0 Ni–O (1.90 to 2.08 Å) and 8.0 Ca–O (2.27 Å) bonds per nm², for the two new faces together.", "The slab's two sides differ, so its energy and stress are their means, and any pair of numbers is in the order of the terminations.", "The slab's atoms weren't shaken in DFT, so any distortion that orders the orbitals at the face may have been missed. In our tests with a U on six faces whose ions have a choice of orbitals, shaking lowered two surface energies, by 12 and 23%.", "The slab is bare and stoichiometric. A learned potential (PET-OMat) chose its cut and starting positions, from which r²SCAN relaxed it, with its middle held. A reconstruction may have been missed.", "The remaining notes are on the crystal's structure and ground state.", "r²SCAN can choose the wrong magnetic order, or give one to a crystal that really has none."], "caution": "Some of these results are doubtful; see the notes after them.", "values": {"mean_surface_energy_J_per_m2": null, "ionisation_energy_eV": [4.24, 4.69], "electron_affinity_eV": [4.01, 4.46], "ionisation_energy_hse06_eV": [4.87, 5.49], "electron_affinity_hse06_eV": [3.79, 4.41], "work_function_eV": [4.16, 4.61], "mean_tensile_surface_stress_averaged_over_directions_N_per_m": -1.4, "outer_atoms_move_out_from_slab_middle_A": [{"Ni": -0.3}, {"O": -0.25}], "moment_within_spheres_of_topmost_atoms_μB": [{"Ni": 1.36, "Ru": 1.45}, {"Ni": 0.86, "Ru": 0.66}], "their_moment_within_spheres_in_the_crystal_μB": [{"Ni": 1.04, "Ru": 1.38}, {"Ni": 1.04, "Ru": 1.38}]}, "structure": {"cell": {"a": 9.472, "b": 5.296, "c": 5.359, "beta": 125.02}, "sites": [["Ca", "4i", 0.2518, 0, 0.7355], ["Ni", "2a", 0, 0, 0], ["Ru", "2d", 0, 0.5, 0.5], ["O", "4i", 0.2602, 0, 0.1678], ["O", "8j", 0.0529, 0.2469, 0.3004]], "relaxed_in": "r²SCAN", "starting_structure": "a calculated one from the Alexandria database", "slab": {"atoms": 100, "thickness_A": 21.9, "surface_cell": {"a": 5.3, "b": 9.47, "gamma": 90.0}}}, "ground_state": {"method": "r²SCAN", "program": "dft", "energy_above_hull_meV_per_atom": 31, "magnetic_order": "antiferromagnetic"}, "notes_on_the_results": {"notes": ["Relaxed in a learned potential, the crystal would itself distort in this face's cell. That may have lowered the surface energy by up to 0.17 J/m², so it isn't given as a value. The slab's free planes may have distorted too, so its other values are less sure.", "The slab has no gap. That may be because its faces have states of their own or charge passes between them, but also because its d or f electrons have filled other orbitals than in the crystal, so all its values are doubtful.", "HSE06 was run on a mesh that is coarse for a slab with no gap, so its band edges are less sure.", "HSE06 changes the step in potential across the face by 0.4 eV, far more than usual, so its band edges are less sure.", "In r²SCAN+U (U = 2.4 eV on Ni) the crystal is a metal. Here it's relaxed and cut without the U, which our slabs keep only for closed shells, or for magnets with a clear gap. The slab's d or f electrons may still have settled in other orbitals than the crystal's, which isn't checked directly.", "Another cut of this face, which the learned potential puts about as low or lower, wasn't calculated to the end or failed a check.", "The remaining notes are on the crystal's structure and ground state.", "Without a U, the gap in r²SCAN of a compound with moments on an open d shell can be several times too narrow.", "The ground state leaves out spin–orbit coupling, which is strong on Ru, and can change or remove the moments, and with them the order and any gap."]}, "run_times": {"this_property": ["The learned potential PET-OMat, first guess at the structure, which DFT may not use (20 atoms): 8 s on 4 vCPUs (Intel Xeon).", "The learned potential PET-OMat, screening and relaxations of candidate slabs, 5 runs: from 86 s (at most 96 atoms, 1 face) to 9.5 min (at most 200 atoms, 3 faces) on 16 vCPUs, summing to 23 min.", "r²SCAN relaxation in a fixed cell, 10 runs (spin-polarised, cell with vacuum): from 1.7 min (60 atoms, 15 k-points, 7 steps) to 9.1 min (100 atoms, 28 k-points, 6 steps) on 16 vCPUs (AMD EPYC), summing to 43 min.", "r²SCAN single point, 19 runs (spin-polarised): from 12 s (20 atoms, 144 k-points) to 12 min (100 atoms, 66 k-points, cell with vacuum) on 16 vCPUs, summing to 56 min.", "r²SCAN single point with band energies, 4 runs (spin-polarised): from 8 s (20 atoms, 96 k-points, bands at 1 k-point) to 16 min (120 atoms, 48 k-points, bands at 17 k-points, cell with vacuum) on 16 vCPUs, summing to 28 min.", "r²SCAN single point with band energies (20 atoms, 32 k-points, bands at 1 k-point, spin-polarised): 17 s on 4 vCPUs (Intel Xeon).", "HSE06 single point with band energies (20 atoms, 32 k-points, bands at 3 k-points, spin-polarised): 52 s on 16 vCPUs (AMD EPYC).", "HSE06 single point, 4 runs (spin-polarised, cell with vacuum): from 8.1 min (60 atoms, 8 k-points) to 18 min (60 atoms, 12 k-points) on 16 vCPUs (AMD EPYC), summing to 51 min.", "Together these used 54 vCPU-hours.", "These runs were for 4 cuts of its faces together."]}}